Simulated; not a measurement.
{"formula": "Fr2LiBiBr6", "space_group": "Fm-3m", "property": "orbital make-up of the electronic states", "method": {"name": "r²SCAN+rVV10, with Löwdin's projections of the states", "program": "our DFT code", "known_error": "In our tests on 61 crystals, our DFT code and VASP agreed within 0.05 eV on a centre and 1 point on a share nine times in ten, but another choice of orbitals often changes a share by 10 to 60% of itself, and typically moves a centre by 0.1 eV, or by 0.3 for an early metal's d and 0.7 for a metal's p."}, "notes": ["Our DFT code projects the states on free atoms' orbitals, made orthogonal by Löwdin's method, and our own script averages over energy, so counts and shares are approximate.", "A shell's centre is the mean energy of the middle 80% of its filled states, over all its element's atoms, and its marks are the means around their 10% and 90% points. Its count includes its share of the bonds, so a formally empty shell has one too.", "Energies are from the valence-band top, and states are counted down to −17 eV. A shell may have gaps between its marks, so its centre is a mean and needn't be a level. Weight in a distant band can pull a mark far out, and the centre too.", "The shares of the highest filled and the lowest empty state are means over any states that are degenerate with them. Those within 0.3 eV can differ, since a flatter band nearby can outweigh that state.", "The rest of the states lies in shells that aren't named, such as most elements' outer s, or in no orbital, as between the atoms. Most metals' empty p shells aren't projected on, so their neighbours' counts and shares take in part of that weight.", "These states are calculated without spin–orbit coupling, which would split Bi 6p and Br 4p.", "The remaining notes are on the crystal's structure and ground state.", "Nearly all the compounds of Fr from which the hull is built are copies of like elements' compounds, so a missing competing phase is likelier than usual.", "Without spin–orbit coupling, the gap in r²SCAN+rVV10 of a compound of Pb, Bi or Po can be far wider than the real one, as it is in PbTe and Bi₂Te₃.", "With spin–orbit coupling a gap in r²SCAN+rVV10 is usually too narrow, so it needn't be nearer the real one than the gap without."], "structure": {"cell": {"a": 11.126}, "sites": [["Fr", "8c", 0.25, 0.25, 0.25], ["Li", "4a", 0, 0, 0], ["Bi", "4b", 0.5, 0.5, 0.5], ["Br", "24e", 0.2444, 0, 0]], "relaxed_in": "r²SCAN+rVV10", "starting_structure": "a guess, made by putting other elements into another crystal's structure, with its cell estimated from like compounds, by learned potentials and a fit to DFT's volumes"}, "values": {"filled_shells": {"Bi 6s": {"electrons_per_atom": 2.0, "centre_eV": -9.27, "lower_mark_eV": -12.9, "upper_mark_eV": -2.2}, "Bi 6p": {"electrons_per_atom": 2.0, "centre_eV": null, "lower_mark_eV": null, "upper_mark_eV": -2.5}, "Br 4p": {"electrons_per_atom": 5.6, "centre_eV": -1.29, "lower_mark_eV": -3.0, "upper_mark_eV": -0.4}}, "shares_within_0.3_eV_of_the_valence_band_top_percent": {"Br 4p": 89, "Bi 6s": 10, "the rest": 1}, "shares_within_0.3_eV_of_the_conduction_band_bottom_percent": {"Bi 6p": 61, "Br 4p": 18, "the rest": 21}, "shares_of_the_highest_filled_state_percent": {"Br 4p": 85, "Bi 6s": 14, "the rest": 1}, "shares_of_the_lowest_empty_state_percent": {"Bi 6p": 62, "Br 4p": 13, "the rest": 25}}, "ground_state": {"method": "r²SCAN+rVV10", "program": "our DFT code", "energy_above_hull_meV_per_atom": 0, "magnetic_order": "none"}, "notes_on_the_results": {"notes": ["Part of Bi 6p lies far down, among the s bands, which pull its lower mark down to −13.2 eV, and can pull its centre too, which comes out at −4.13 eV, so neither is given as a value."]}, "run_times": {"this_property": ["Our DFT code, r²SCAN+rVV10 single point with density of states (10 atoms, 4×4×4 k-mesh, 9×9×9 k-mesh for the density of states): 21 s on 16 vCPUs (Intel Xeon)."]}}